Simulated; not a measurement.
{"material": "amorphous B₀.₈Ta₀.₂O₁.₇ on GaN", "family": "amorphous insulators on GaN and silicon carbide", "design": {"channel": "GaN", "host": "B", "guest": "Ta", "share": 0.2, "nitrogen": 0}, "what": "one cell of amorphous B₀.₈Ta₀.₂O₁.₇", "formula": "Ta9B35O75", "method": "Quenched from the melt with the learned potential PET-MAD, which also gave the vibrations, and relaxed with its cell in r²SCAN (our DFT code). The gap with vibrations is from one snapshot, so its difference from the gap at rest is noisy. A gap is at Γ. It passes over one filled level for every 20 anions, and up to as many empty ones that are spread over fewer than ten atoms. The optical permittivity is from r²SCAN in VASP.", "check_against_measurements": {"summary": "Barriers for holes were compared with 18 photoemission values from three groups, mostly of simple oxides on GaN. A change of insulator within one group's values was 0.63 eV off, against 1.03 eV for predicting no change, but among the metal oxides alone it was hardly better than predicting no change. Barriers for electrons failed the same check (1.6 eV off, no better than no change), and oxynitrides, the interface's own dipole and the other properties are unchecked.", "properties": {"barrier for holes": {"bar": "missed, with an error in a change of 0.63 eV, where 0.5 was allowed and predicting no change gives 1.03", "least_change_taken_as_resolved": "0.65 eV"}}, "failed": {"barrier for electrons": "an error in a change of 1.63 eV, against a bar of 0.50 and 1.60 for predicting no change"}}, "known_limit": "Against 12 measured cases on GaN and SiC, ten of this method's conduction edges were within about 0.8 eV, as often high as low. MgO's was about 3 eV too low, and that of an oxide of Al and Ti 1.5 eV too high. So a change in the barrier for electrons between insulators was no better than predicting none.", "caveats": ["By our own rule, a cell is partly crystallised if its cations' strongest Bragg peak is over half a perfect crystal's. Glassy ones have 0.15 to 0.4 of it, and some lie between.", "The hybrid's gaps of these glasses can miss those of real films by about 2 eV either way. Silica's is 9.9 eV against a measured 8.9 (Afanas'ev and Stesmans, 2000), and MgO's barriers on GaN are 2.3 eV for holes and 0.1 for electrons, against a measured 1.2 and 2.8 (Supardan and colleagues, 2019)."], "quench_ps": 14.4, "partly_crystallised": false, "density_g_cm3": 3.206, "optical_permittivity_zz": 2.577, "gap_ev": {"r2scan": 4.295, "hse06": 5.385, "dielectric_dependent_pbe0": 7.522, "dielectric_dependent_pbe0_with_vibrations": 7.362}, "cations": {"B": {"anions_around": 3.0, "median_bond_angstrom": 1.367}, "Ta": {"anions_around": 5.889, "median_bond_angstrom": 1.948}}, "largest_force_left_ev_angstrom": 0.014, "structure_from_learned_potential": {"lattice_angstrom": [[11.854, 0.0, 0.0], [0.0, 11.854, 0.0], [0.0, 0.0, 11.854]], "sites_fractional": [["O", 0.1776, 0.1582, 0.2084], ["O", 0.4496, 0.8944, 0.4648], ["O", 0.3998, 0.6428, 0.2092], ["O", 0.1782, 0.9295, 0.1958], ["O", 0.0031, 0.3468, 0.5844], ["O", 0.3878, 0.0659, 0.1315], ["O", 0.2714, 0.2012, 0.6505], ["Ta", 0.8155, 0.647, 0.6623], ["O", 0.8859, 0.2943, 0.7982], ["O", 0.5975, 0.8239, 0.2685], ["O", 0.4746, 0.6058, 0.6921], ["O", 0.6539, 0.3813, 0.2551], ["O", 0.9731, 0.6202, 0.7161], ["O", 0.2266, 0.7359, 0.1685], ["B", 0.9973, 0.7094, 0.94], ["O", 0.0069, 0.8235, 0.9421], ["B", 0.4683, 0.9772, 0.7178], ["B", 0.4924, 0.0698, 0.8987], ["O", 0.9978, 0.4763, 0.388], ["Ta", 0.8947, 0.3994, 0.4836], ["O", 0.0915, 0.6469, 0.9028], ["B", 0.9785, 0.23, 0.8248], ["Ta", 0.3581, 0.1903, 0.2294], ["B", 0.5754, 0.5705, 0.6498], ["B", 0.2327, 0.3474, 0.3831], ["O", 0.5289, 0.1675, 0.9476], ["B", 0.4839, 0.566, 0.1861], ["O", 0.3291, 0.3083, 0.3396], ["O", 0.0247, 0.0428, 0.0593], ["B", 0.7961, 0.6571, 0.292], ["B", 0.9681, 0.8269, 0.5514], ["B", 0.1072, 0.531, 0.9131], ["O", 0.0627, 0.5064, 0.2042], ["O", 0.5171, 0.0544, 0.7876], ["Ta", 0.7557, 0.3529, 0.7338], ["O", 0.7755, 0.5025, 0.7588], ["B", 0.8772, 0.8399, 0.2328], ["O", 0.0962, 0.4777, 0.0123], ["O", 0.4243, 0.7278, 0.8893], ["O", 0.9647, 0.9087, 0.2465], ["B", 0.6707, 0.4943, 0.2551], ["O", 0.9718, 0.9275, 0.4939], ["B", 0.0226, 0.0682, 0.9494], ["O", 0.7762, 0.3214, 0.584], ["O", 0.1804, 0.589, 0.5891], ["B", 0.3508, 0.6482, 0.8545], ["O", 0.6106, 0.8725, 0.0791], ["O", 0.3338, 0.8777, 0.08], ["O", 0.0691, 0.9988, 0.8689], ["B", 0.6382, 0.8129, 0.9855], ["B", 0.838, 0.2077, 0.2922], ["O", 0.9696, 0.1653, 0.9181], ["B", 0.0715, 0.8842, 0.8651], ["B", 0.8008, 0.704, 0.9186], ["O", 0.4317, 0.0175, 0.6176], ["O", 0.4971, 0.3597, 0.9177], ["O", 0.7921, 0.7232, 0.8065], ["O", 0.3362, 0.5527, 0.9133], ["B", 0.2462, 0.8517, 0.1518], ["O", 0.4271, 0.9913, 0.9508], ["O", 0.8576, 0.2926, 0.3717], ["B", 0.332, 0.2955, 0.6638], ["B", 0.4805, 0.4069, 0.5967], ["O", 0.5233, 0.2234, 0.2469], ["O", 0.2474, 0.5413, 0.1243], ["O", 0.444, 0.3065, 0.6385], ["O", 0.7763, 0.5438, 0.2654], ["B", 0.084, 0.4779, 0.3147], ["B", 0.6323, 0.2652, 0.2533], ["O", 0.0675, 0.777, 0.5814], ["O", 0.4501, 0.8662, 0.7445], ["O", 0.3586, 0.7213, 0.5081], ["O", 0.5833, 0.4527, 0.628], ["O", 0.262, 0.3463, 0.895], ["Ta", 0.0618, 0.0481, 0.2126], ["O", 0.1216, 0.0268, 0.3928], ["B", 0.1343, 0.5107, 0.117], ["O", 0.8997, 0.6562, 0.9616], ["B", 0.5573, 0.2647, 0.8923], ["O", 0.5809, 0.5693, 0.2475], ["O", 0.9279, 0.1416, 0.261], ["Ta", 0.3742, 0.4129, 0.0017], ["O", 0.2839, 0.662, 0.754], ["O", 0.7201, 0.7314, 0.9952], ["O", 0.8681, 0.7777, 0.5809], ["Ta", 0.1168, 0.2322, 0.6033], ["O", 0.2701, 0.974, 0.5097], ["B", 0.6216, 0.7502, 0.3533], ["O", 0.3391, 0.3011, 0.1054], ["O", 0.2695, 0.3925, 0.6983], ["B", 0.2927, 0.6431, 0.1675], ["O", 0.6575, 0.6442, 0.6299], ["B", 0.6655, 0.8586, 0.1817], ["O", 0.1913, 0.4483, 0.344], ["O", 0.7761, 0.8821, 0.1909], ["O", 0.073, 0.2327, 0.7604], ["O", 0.8813, 0.7209, 0.2492], ["O", 0.3195, 0.0809, 0.3512], ["O", 0.8405, 0.538, 0.5402], ["O", 0.642, 0.2736, 0.8151], ["B", 0.3829, 0.9799, 0.0579], ["B", 0.0473, 0.0116, 0.4845], ["B", 0.4862, 0.8124, 0.8407], ["B", 0.3832, 0.9619, 0.5311], ["O", 0.7247, 0.7047, 0.3706], ["B", 0.2417, 0.0294, 0.4126], ["O", 0.5893, 0.8364, 0.884], ["O", 0.1759, 0.2859, 0.464], ["Ta", 0.3378, 0.5983, 0.6014], ["O", 0.049, 0.0963, 0.5636], ["O", 0.1269, 0.8294, 0.7822], ["O", 0.4733, 0.4942, 0.0986], ["Ta", 0.1121, 0.6848, 0.7047], ["B", 0.2219, 0.4021, 0.8061], ["O", 0.407, 0.4708, 0.5319], ["O", 0.7268, 0.1946, 0.2552], ["B", 0.4496, 0.7809, 0.4629], ["O", 0.1359, 0.4816, 0.8128], ["O", 0.5378, 0.7202, 0.4275]]}, "structure_after_r2scan": {"lattice_angstrom": [[11.602, -0.229, -0.103], [-0.229, 11.336, 0.381], [-0.103, 0.381, 12.646]], "sites_fractional": [["O", 0.1868, 0.1617, 0.1994], ["O", 0.4605, 0.9289, 0.4944], ["O", 0.4047, 0.6365, 0.2256], ["O", 0.1652, 0.9306, 0.1611], ["O", 0.9909, 0.3354, 0.5621], ["O", 0.3856, 0.0695, 0.1141], ["O", 0.2241, 0.2298, 0.6741], ["Ta", 0.8257, 0.6377, 0.6639], ["O", 0.8279, 0.2204, 0.7454], ["O", 0.5919, 0.827, 0.2547], ["O", 0.4879, 0.6019, 0.6982], ["O", 0.6492, 0.3671, 0.2923], ["O", 0.9786, 0.6359, 0.7381], ["O", 0.2279, 0.7328, 0.1882], ["B", 0.9913, 0.6983, 0.9349], ["O", 0.997, 0.8187, 0.9312], ["B", 0.4514, 0.0011, 0.7226], ["B", 0.4776, 0.0871, 0.8948], ["O", 0.0101, 0.4865, 0.3799], ["Ta", 0.8871, 0.4137, 0.4632], ["O", 0.0942, 0.6419, 0.9149], ["B", 0.9281, 0.168, 0.7812], ["Ta", 0.3621, 0.1776, 0.2215], ["B", 0.5784, 0.5663, 0.644], ["B", 0.2378, 0.3247, 0.3788], ["O", 0.5213, 0.1844, 0.9419], ["B", 0.4946, 0.5709, 0.1973], ["O", 0.3312, 0.2796, 0.3371], ["O", 0.0098, 0.0816, 0.0545], ["B", 0.7919, 0.6572, 0.3332], ["B", 0.9786, 0.8307, 0.5626], ["B", 0.1168, 0.522, 0.9271], ["O", 0.0647, 0.4913, 0.2004], ["O", 0.4851, 0.0868, 0.7876], ["Ta", 0.7271, 0.3335, 0.6931], ["O", 0.7937, 0.469, 0.7334], ["B", 0.8764, 0.8268, 0.2351], ["O", 0.1081, 0.4627, 0.022], ["O", 0.4594, 0.735, 0.8851], ["O", 0.9609, 0.9083, 0.2398], ["B", 0.6677, 0.4831, 0.2966], ["O", 0.9932, 0.8855, 0.4641], ["B", 0.0121, 0.0747, 0.9484], ["O", 0.7538, 0.3384, 0.5467], ["O", 0.1778, 0.6158, 0.6199], ["B", 0.3685, 0.6623, 0.8634], ["O", 0.6104, 0.8572, 0.0704], ["O", 0.3316, 0.8706, 0.0767], ["O", 0.0898, 0.0063, 0.9018], ["B", 0.6489, 0.8198, 0.9776], ["B", 0.8499, 0.2073, 0.2921], ["O", 0.9357, 0.1393, 0.8874], ["B", 0.085, 0.8905, 0.8836], ["B", 0.7911, 0.6862, 0.9056], ["O", 0.395, 0.0385, 0.6328], ["O", 0.5311, 0.3899, 0.9358], ["O", 0.7694, 0.6894, 0.8007], ["O", 0.3403, 0.5713, 0.9326], ["B", 0.2412, 0.8481, 0.145], ["O", 0.4211, 0.9945, 0.9473], ["O", 0.8701, 0.2903, 0.3666], ["B", 0.3101, 0.3116, 0.6719], ["B", 0.4616, 0.4096, 0.5886], ["O", 0.5299, 0.2014, 0.2495], ["O", 0.2535, 0.5412, 0.1305], ["O", 0.4122, 0.3032, 0.6208], ["O", 0.7719, 0.5299, 0.3413], ["B", 0.0899, 0.4687, 0.307], ["B", 0.6373, 0.2496, 0.2659], ["O", 0.0739, 0.8205, 0.6279], ["O", 0.4687, 0.8839, 0.744], ["O", 0.3681, 0.7441, 0.5349], ["O", 0.5731, 0.4444, 0.6177], ["O", 0.2939, 0.3505, 0.9056], ["Ta", 0.0599, 0.0516, 0.1961], ["O", 0.1285, 0.0101, 0.3636], ["B", 0.1406, 0.4995, 0.1204], ["O", 0.8923, 0.635, 0.9468], ["B", 0.5549, 0.2883, 0.8878], ["O", 0.5895, 0.5656, 0.2644], ["O", 0.9397, 0.146, 0.2582], ["Ta", 0.4006, 0.4282, 0.0106], ["O", 0.3012, 0.6749, 0.7689], ["O", 0.7241, 0.7305, 0.9802], ["O", 0.8742, 0.7855, 0.595], ["Ta", 0.0902, 0.2105, 0.5827], ["O", 0.2671, 0.9961, 0.4973], ["B", 0.6122, 0.7699, 0.3507], ["O", 0.3602, 0.3128, 0.1128], ["O", 0.2931, 0.4176, 0.7226], ["B", 0.2967, 0.6393, 0.1816], ["O", 0.6679, 0.6357, 0.614], ["B", 0.663, 0.844, 0.1687], ["O", 0.1967, 0.4282, 0.3325], ["O", 0.7786, 0.8521, 0.1758], ["O", 0.0103, 0.1517, 0.7105], ["O", 0.8818, 0.7094, 0.2807], ["O", 0.3306, 0.0393, 0.3216], ["O", 0.8744, 0.5509, 0.5455], ["O", 0.6061, 0.2961, 0.7924], ["B", 0.3799, 0.9803, 0.049], ["B", 0.0509, 0.9901, 0.4478], ["B", 0.5126, 0.8333, 0.8368], ["B", 0.3752, 0.9867, 0.5414], ["O", 0.7143, 0.7217, 0.3808], ["B", 0.2471, 0.0162, 0.3905], ["O", 0.6118, 0.8737, 0.8826], ["O", 0.1831, 0.2694, 0.465], ["Ta", 0.3391, 0.6112, 0.624], ["O", 0.0338, 0.0784, 0.5121], ["O", 0.158, 0.8431, 0.8169], ["O", 0.4942, 0.5202, 0.104], ["Ta", 0.1226, 0.7067, 0.7334], ["B", 0.244, 0.4108, 0.825], ["O", 0.3939, 0.4929, 0.538], ["O", 0.7367, 0.1878, 0.2563], ["B", 0.454, 0.8118, 0.4808], ["O", 0.1469, 0.4765, 0.8336], ["O", 0.5268, 0.7555, 0.4235]]}, "run_times": ["r²SCAN and HSE06 on the channel's crystal in our DFT code (4 atoms): 11 s on 16 vCPUs (Intel Xeon).", "melt, quench and vibrations of the glass with PET-MAD, 6 runs (119 atoms): 3,123 to 4,122 s each on 4 vCPUs (AMD EPYC).", "r²SCAN relaxation of the glass in our DFT code, 6 runs (119 atoms): 272 to 992 s each on 16 vCPUs (AMD EPYC, Intel Xeon).", "levels of the glass in our DFT code, once with HSE06 and twice with dielectric-dependent PBE0, 6 runs (119 atoms): 239 to 774 s each on 16 vCPUs (AMD EPYC, Intel Xeon).", "melt and quench of the insulator on the channel with PET-MAD, 10 runs (301 atoms): 1,010 to 2,274 s each on 16 vCPUs (AMD EPYC, Intel Xeon).", "r²SCAN relaxation of the stack in our DFT code, 10 runs (391 atoms): 358 to 926 s each on 16 vCPUs (AMD EPYC, Intel Xeon)."]}